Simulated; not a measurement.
{"formula": "NpPt", "space_group": "Cmcm", "property": "surface energy and work function", "of": {"face": "(0 0 1)", "termination": "NpPt, with NpPt at 2.23 Å beneath it as cut"}, "method": {"name": "r²SCAN on a slab", "program": "dft", "known_error": "In our r²SCAN tests on four faces of Fe and Ni, work functions were 0.25 to 1.0 eV too low, and Fe's mean surface energy matched measurement; other magnets' are untested."}, "notes": ["The slab was started in the crystal's magnetic order, and no other was tried at the face.", "Its f electrons can settle in other orbitals than the crystal's, which isn't checked directly. In our tests that moved a metal's surface energy by about 0.1 J/m², and made an oxide's far too high.", "The surface stress is rough: in our test on one face of a metal, it went from 0.8 to 1.9 N/m with the mesh and the thickness.", "The moments are sizes, for each element's outermost atoms, however deep those lie. Each is within a sphere whose radius is about 0.4 of its atom's shortest bond, so a change in that bond at the face changes the value by that alone.", "The cut breaks 19.0 Np–Pt (2.97 to 2.98 Å), 4.8 Np–Np (3.66 Å) and 4.8 Pt–Pt (3.03 Å) bonds per nm², for the two new faces together.", "The slab is bare and stoichiometric. A learned potential (PET-OMat) chose its cut and starting positions, from which r²SCAN relaxed it. A reconstruction may have been missed, and no other thickness was tried.", "The values leave out spin–orbit coupling.", "The remaining notes are on the crystal's structure and ground state.", "A partly filled 5f shell has several states in r²SCAN, and a calculation can end in one that is up to 0.1 eV per atom above the lowest, with another gap and another ranking of the magnetic orders. In our tests, r²SCAN's volumes for metals with moments on uranium, plutonium or americium ran from 6% too small to 15% too large.", "The ground state's moments on neptunium are the spins alone, without the orbital moments that spin–orbit coupling brings. The real moments on neptunium, and their order, may be quite different, and in many such metals they vanish.", "DFT can miss strong correlation in the 5f bands of neptunium, so the real states at the Fermi level may be quite different.", "r²SCAN can give a metal moments that are too large, or that the real one lacks, and can choose the wrong order."], "caution": "The crystal's structure or ground state is in some doubt; see the notes after the results.", "values": {"surface_energy_J_per_m2": 1.29, "work_function_eV": 3.29, "tensile_surface_stress_averaged_over_directions_N_per_m": 0.9, "outer_atoms_move_out_from_slab_middle_A": {"Pt": -0.17, "Np": -0.08}, "moment_within_spheres_of_topmost_atoms_μB": {"Np": 3.76}, "their_moment_within_spheres_in_the_crystal_μB": {"Np": 3.62}}, "structure": {"cell": {"a": 3.874, "b": 10.844, "c": 4.434}, "sites": [["Np", "4c", 0, 0.136, 0.25], ["Pt", "4c", 0, 0.4066, 0.25]], "relaxed_in": "r²SCAN", "starting_structure": "a calculated one from the Materials Project", "slab": {"atoms": 24, "thickness_A": 13.3, "surface_cell": {"a": 5.75, "b": 7.75, "gamma": 109.4}}}, "ground_state": {"method": "r²SCAN", "program": "dft", "energy_above_hull_meV_per_atom": 0, "magnetic_order": "antiferromagnetic"}, "notes_on_the_results": {"notes": ["Another cut of this face gives 1.31 J/m².", "The remaining notes are on the crystal's structure and ground state.", "In its magnetic order, a distortion strains the crystal by up to 0.2% and shifts atoms by up to 0.03 Å, which is averaged out in the structure that is given.", "Spin–orbit coupling takes the ground state's density of states at the Fermi level from 0.71 to 0.87 per eV per atom. So large a change may come from a sharp peak, and is then unreliable."]}, "run_times": {"this_property": ["The learned potential PET-OMat, first guess at the structure, which DFT may not use (8 atoms): 10 s on 4 vCPUs (Intel Xeon).", "The learned potential PET-OMat, screening and relaxations of candidate slabs, 3 runs (at most 96 atoms): from 31 s (1 face) to 95 s (13 faces) on 16 vCPUs, summing to 2.6 min.", "r²SCAN relaxation in a fixed cell, with its SCF unconverged, 5 runs (spin-polarised, cell with vacuum): from 3.4 min (24 atoms, 25 k-points) to 11 min (24 atoms, 35 k-points) on 16 vCPUs, summing to 33 min.", "r²SCAN relaxation in a fixed cell, 5 runs (spin-polarised, cell with vacuum): from 28 min (16 atoms, 49 k-points, 5 steps) to 2.0 h (24 atoms, 35 k-points, 6 steps) on 32 vCPUs (Intel Xeon), summing to 6.0 h.", "r²SCAN single point, with its SCF unconverged, 7 runs (spin-polarised): from 6.8 min (8 atoms, 1,200 k-points) to 30 min (24 atoms, 64 k-points, cell with vacuum) on 16 vCPUs, summing to 2.2 h.", "r²SCAN single point, 8 runs (spin-polarised): from 15 min (8 atoms, 1,050 k-points) to 2.7 h (24 atoms, 64 k-points, cell with vacuum) on 32 vCPUs (Intel Xeon), summing to 7.7 h.", "Together these used 483 vCPU-hours.", "These runs were for 5 cuts of its faces together."]}}